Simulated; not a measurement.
{"formula": "Cs2Mn3Te4", "space_group": "Ibam", "property": "altermagnetism and spin splitting", "method": {"name": "r²SCAN+rVV10", "program": "dft", "known_error": "Its classing of a given order agreed with a second analysis for all 137 antiferromagnets in our tests, so it is as sure as the calculated order and structure."}, "notes": ["The values leave out spin–orbit coupling.", "The remaining notes are on the crystal's structure and ground state.", "Without a U, the gap in r²SCAN+rVV10 of a compound with moments on an open d shell can be several times too narrow.", "With spin–orbit coupling a gap in r²SCAN+rVV10 is usually too narrow, so it needn't be nearer the real one than the gap without.", "r²SCAN+rVV10 can choose the wrong magnetic order, or give one to a crystal that really has none."], "values": {"is_altermagnet": false, "largest_spin_moment_within_a_sphere_μB": 4.32, "best_other_order_less_best_altermagnet_meV_per_magnetic_atom": -108}, "structure": {"cell": {"a": 6.39, "b": 12.702, "c": 15.402}, "sites": [["Cs", "8j", 0.2381, 0.3772, 0], ["Mn", "4a", 0, 0, 0.25], ["Mn", "8g", 0, 0.2552, 0.25], ["Te", "16k", 0.2376, 0.1286, 0.148]], "relaxed_in": "r²SCAN+rVV10", "starting_structure": "a measured one from the Crystallography Open Database"}, "ground_state": {"method": "r²SCAN+rVV10", "program": "dft", "energy_above_hull_meV_per_atom": 0, "magnetic_order": "antiferromagnetic"}, "notes_on_the_results": {"notes": ["In the calculated order, spins are opposed in all of the Mn2–Mn2 pairs at 3.20 Å and in all of the Mn1–Mn2 pairs at 3.24 Å. An element's sites are numbered as they come in the structure. The real crystal's pattern can be another.", "It isn't an altermagnet, since an inversion takes one spin's atoms to the other's, which makes the two spins' bands the same at every k-point. Of the orders that were searched, the best altermagnet lies 108 meV per Mn higher. That compares the best order of each sort on the structure and k-points of the search's rougher runs, and so leaves out what each gains by relaxing."]}}